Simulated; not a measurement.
{"formula": "Y3PdIn2Al3", "space_group": "P-62m", "property": "relaxed structure and formation energy", "method": {"name": "r²SCAN", "program": "dft", "known_error": "On alloys and other crystals with few anions or none in our tests, it missed measured formation enthalpies by 0.05 eV per atom and volumes by 1.5% on average. Its competing phases and elements may have used any of our builds. Put on one zero, their energies agreed within 0.13 meV per atom in nine of ten, but about one magnetic run in fifty ended in another state."}, "notes": ["A learned potential took the relaxation's first steps, and DFT finished it. No distortion of lower symmetry was looked for, except any that an order of spins or orbitals brings, so the crystal may be unstable against one.", "The hull is built from a list of measured and predicted phases of these elements, in the same method. Most of those were relaxed by a learned potential and then loosely by DFT, which in a few left the potential's cell as it was.", "In our tests the cohesive energies of 22 transition metals missed by 0.4 eV per atom on average, and a compound carries its elements' errors in proportion.", "The states at the Fermi level are averaged over about 0.1 eV.", "Our list of phases has no other structure of this formula, so none was compared."], "values": {"formation_energy_eV_per_atom": -0.721, "energy_above_hull_meV_per_atom": 0, "cohesive_energy_eV_per_atom": 4.28, "band_gap_eV": 0.0, "states_at_fermi_level_per_eV_per_atom": 0.28, "unenhanced_sommerfeld_coefficient_mJ_per_K2_per_mol_of_atoms": 0.67, "density_g_per_cm3": 5.76, "volume_Å3_per_atom": 21.92, "magnetic_order": "none", "dimensions_of_bonding": 3, "is_polar": false, "nearest_neighbours_Å": {"Pd–Al": 2.74, "In–Al": 2.86, "Y–Pd": 2.91}, "neighbours": {"Y": "1 Pd at 2.91 Å, 4 In at 3.11 Å, 6 Al (4 at 3.35 and 2 at 3.45 Å) and 4 Y at 3.78 Å", "Pd": "6 Al at 2.74 Å and 3 Y at 2.91 Å", "In": "3 Al at 2.86 Å and 6 Y at 3.11 Å", "Al": "2 Pd at 2.74 Å, 2 Al at 2.80 Å, 2 In at 2.86 Å and 6 Y (4 at 3.35 and 2 at 3.45 Å)"}, "lowest_mixture_of_other_formulas": [{"formula": "Y3PdAl5", "space_group": "P-62m", "share_of_atoms": 0.385, "formation_energy_eV_per_atom": -0.708, "structure_is_from": "Alexandria"}, {"formula": "Y3In5", "space_group": "Pnma", "share_of_atoms": 0.325, "formation_energy_eV_per_atom": -0.621, "structure_is_from": "the Materials Project"}, {"formula": "YPdAl2", "space_group": "Cmcm", "share_of_atoms": 0.239, "formation_energy_eV_per_atom": -0.837, "structure_is_by_analogy": true}, {"formula": "Y11Pd4In9", "space_group": "Cmmm", "share_of_atoms": 0.051, "formation_energy_eV_per_atom": -0.788, "structure_is_by_analogy": true}], "energy_above_that_mixture_meV_per_atom": -6}, "structure": {"cell": {"a": 7.175, "c": 4.424}, "sites": [["Y", "3f", 0.4049, 0, 0], ["Pd", "1a", 0, 0, 0], ["In", "2d", "1/3", "2/3", 0.5], ["Al", "3g", 0.7746, 0, 0.5]], "relaxed_in": "r²SCAN", "before_relaxation": {"source": "a guess, made by putting other elements into another crystal's structure, and relaxing or resizing it with learned potentials", "space_group": "P-62m", "cell": {"a": 7.2, "c": 4.411}, "sites": [["Y", "3f", 0.4059, 0, 0], ["Pd", "1a", 0, 0, 0], ["In", "2d", "1/3", "2/3", 0.5], ["Al", "3g", 0.7761, 0, 0.5]]}}, "notes_on_the_results": {"notes": ["The formation energy is relative to hcp Y (ferromagnetic in r²SCAN, unlike the real metal; the moments lower that metal by about 40 meV per Y atom), fcc Pd (ferromagnetic in r²SCAN, unlike the real metal; the moments lower that metal by about 10 meV per Pd atom), tetragonal In and fcc Al.", "The relaxed crystal is itself among the listed phases, one built by analogy with a form of Y₃PdAl₃Ge₂.", "No lower state came from starting with parallel spins.", "Its electrons could fill whole bands, but these overlap the next by at least 0.84 eV."]}, "run_times": {"relaxation_and_ground_state": ["The learned potential PET-MAD, first guess at the structure, which DFT may not use (9 atoms): 19 s on 4 vCPUs (AMD EPYC).", "r²SCAN single point, 5 runs (9 atoms): from 7 s (200 k-points, light settings) to 15 s (200 k-points, spin-polarised, light settings) on 4 vCPUs (AMD EPYC), summing to 63 s.", "r²SCAN relaxation (9 atoms, 243 k-points, 4 steps): 18 s on 4 vCPUs (AMD EPYC).", "r²SCAN single point with band energies (9 atoms, 324 k-points, bands at 116 k-points): 10 s on 16 vCPUs (AMD EPYC).", "Together these used 9.3 vCPU-minutes."]}}